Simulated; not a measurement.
{"formula": "Y2Ni2In", "space_group": "Cmmm", "property": "electron–phonon coupling and superconductivity", "method": {"name": "Harmonic phonons and their coupling to the electrons by linear response in r²SCAN, without spin–orbit coupling, and then the isotropic Eliashberg equations, with an assumed μ* of 0.13, the conventional value (arXiv:cond-mat/9604124), which we take at the phonons' root mean square energy", "program": "dft", "known_error": "In our tests on 39 superconductors it gave 0.3 to 5.5 times the measured transition temperature, and typically 1.3 times, on 20 its λ was typically 1.5 times the value inferred from experiment, and a few metals that hardly superconduct, or don't, got transitions of up to 12 K."}, "notes": ["The mesh of phonons stands for a supercell 11 Å wide. The electrons' smearing of 0.4 eV, with which the phonons were calculated, can hide a weak charge-density wave. For the sums over the Fermi surface, the phonons and their coupling were interpolated onto a much denser mesh.", "A transition temperature of zero means that none was found down to 0.1 K."], "caution": "Some of these results are doubtful; see the notes after them.", "values": {"electron_phonon_coupling_lambda": 0.27, "lambda_by_the_element_that_moves": {"Y": 0.1, "Ni": 0.1, "In": 0.07}, "three_lowest_branches_share_of_lambda_percent": 30, "most_strongly_coupled_share_of_the_zone_that_gives_half_of_lambda_percent": 43, "superconducting_temperature_K": 0.0, "superconducting_temperature_at_other_mu_star_K": {"0.10": 0, "0.16": 0}, "superconducting_temperature_anisotropic_K": 0.0, "sommerfeld_coefficient_with_phonon_enhancement_mJ_per_K2_per_mol_of_formula_units": 7.6, "states_of_both_spins_at_fermi_level_per_eV_per_atom": 0.51, "plasma_energy_eV": 4.4, "root_mean_square_fermi_speed_1e6_m_per_s": 0.54, "coupling_weighted_logarithmic_mean_phonon_energy_meV": 14, "coupling_weighted_root_mean_square_phonon_energy_meV": 16, "lambda_times_mean_square_phonon_energy_meV2": 68, "phonon_energy_below_which_half_of_lambda_lies_meV": 15, "highest_phonon_energy_meV": 27}, "structure": {"cell": {"a": 3.856, "b": 14.214, "c": 3.71}, "sites": [["Y", "4i", 0, 0.1372, 0], ["Ni", "4j", 0, 0.2995, 0.5], ["In", "2c", 0.5, 0, 0.5]], "relaxed_in": "r²SCAN", "starting_structure": "a calculated one from the Materials Project"}, "ground_state": {"method": "r²SCAN", "program": "dft", "energy_above_hull_meV_per_atom": 0, "magnetic_order": "none"}, "notes_on_the_results": {"notes": ["With an eighth of the points on the mesh for the Fermi surface, λ comes out 5% lower. The full mesh's density of states is within 3% of the converged one. The phonons' own mesh wasn't refined. The phonons were calculated directly at none of the wavevectors that would double the primitive cell, so an instability there could be missed."]}, "run_times": {"this_property": ["r²SCAN single point, 2 runs (5 atoms): 7 s (100 k-points) and 16 s (880 k-points) on 4 vCPUs (AMD EPYC).", "r²SCAN relaxation (5 atoms, 384 k-points, 5 steps): 18 s on 4 vCPUs (AMD EPYC).", "r²SCAN DFPT electron–phonon coupling with its ground state, Boltzmann resistivity and Eliashberg equations (5 atoms, 405 k-points, 15-point q-mesh, 7,680-point fine k- and q-mesh): 21 min on 60 vCPUs (AMD EPYC).", "Together these used 21 vCPU-hours."]}}